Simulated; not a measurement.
{"formula": "CaHfSb2", "space_group": "R3m", "property": "electric field gradients and quadrupole couplings", "method": {"name": "r²SCAN+rVV10", "program": "dft", "known_error": "In our tests on 74 crystals, 83 quadrupole couplings of various elements lay typically 10% from the measured ones, and within 25% four times in five, though small ones can be far off."}, "notes": ["The gradients are for atoms at rest. Vzz is the tensor's principal value of largest size. A coupling is the size of eQVzz/h, for the isotope's tabulated quadrupole moment Q (Stone, IAEA, INDC(NDS)-0833, 2021). A site's number counts its element's sites in the structure's order.", "Spin–orbit coupling is left out, which can move the gradients at and beside Hf and Sb. In our tests it moved some heavy elements' by next to nothing, and Bi's in Bi₂Se₃ by over half."], "caution": "Some of these results are doubtful; see the notes after them.", "values": {"sites": {"Ca": {"Vzz_1e21_V_per_m2": -1.66, "asymmetry": 0.0, "isotope": "43Ca", "quadrupole_coupling_size_MHz": 1.64, "highest_NQR_line_MHz": 0.352}, "Hf": {"Vzz_1e21_V_per_m2": -7.8, "asymmetry": 0.0, "isotope": "177Hf", "quadrupole_coupling_size_MHz": 636, "highest_NQR_line_MHz": 136}, "Sb1": {"Vzz_1e21_V_per_m2": 0.89, "asymmetry": 0.0, "Vzz_axis": "along c", "isotope": "121Sb", "quadrupole_coupling_size_MHz": 11.6, "highest_NQR_line_MHz": 3.49}, "Sb2": {"Vzz_1e21_V_per_m2": -1.21, "asymmetry": 0.0, "Vzz_axis": "along c", "isotope": "121Sb", "quadrupole_coupling_size_MHz": 15.9, "highest_NQR_line_MHz": 4.76}}}, "structure": {"cell": {"a": 4.177, "c": 22.249}, "sites": [["Ca", "3a", 0, 0, 0], ["Hf", "3a", 0, 0, 0.1698], ["Sb", "3a", 0, 0, 0.5755], ["Sb", "3a", 0, 0, 0.7613]], "relaxed_in": "r²SCAN+rVV10", "starting_structure": "a calculated one from the Alexandria database"}, "ground_state": {"method": "r²SCAN+rVV10", "program": "dft", "energy_above_hull_meV_per_atom": 60, "magnetic_order": "none"}, "notes_on_the_results": {"notes": ["By Löwdin's projections, Sb1's p orbital along the axis of Vzz holds 1.32 electrons, and the two across it 1.33 each on average; Sb2's p orbital along the axis of Vzz holds 1.33 electrons, and the two across it 1.30 each on average. These counts move charge from anions to cations, so they compare only between sites with like neighbours, and to about 0.03 electron. In our tests an imbalance of under 0.2 electron followed the gradient poorly.", "At Ca and Hf, a coarser mesh of k-points may change the gradient by up to a quarter, or by 0.04 × 10²¹ V/m² where it is small.", "The remaining notes are on the crystal's structure and ground state.", "The crystal lies 60 meV per atom above another structure of this formula, one from Alexandria in space group R-3m."]}, "run_times": {"this_property": ["r²SCAN+rVV10 single point with electric field gradients, 2 runs (4 atoms): 21 s (4,000 k-points) and 55 s (10,584 k-points) on 16 vCPUs (Intel Xeon).", "r²SCAN+rVV10 single point (4 atoms, 2,048 k-points): 67 s on 4 vCPUs (Intel Xeon).", "Together these used 25 vCPU-minutes."]}}